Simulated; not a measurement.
{"formula": "K3SbS4", "space_group": "Cmc2_1", "property": "relaxed structure and ground state", "method": {"name": "r²SCANh", "program": "dft", "in_general": "The crystal is relaxed with density functional theory in a plane-wave PAW code, using r²SCANh, a hybrid of r²SCAN with a tenth of exact exchange, with spin. DFT starts from a learned potential's guess (PET-MAD or PET-OMat) where that lies near the starting structure, and from the starting structure too where the guess goes far. A few collinear magnetic orders are tried wherever a moment survives, and the relaxation keeps the starting symmetry unless such an order lowers it. All this is at 0 K, for perfectly ordered crystals, without zero-point energy, spin–orbit coupling, a Hubbard U or long-range dispersion forces. Here r²SCAN relaxes each crystal first and searches its magnetic orders. r²SCANh then relaxes it again on a coarser k-mesh, and its energy is corrected to the usual mesh by the change that r²SCAN shows between the two. That leaves an error of about 2 meV per atom in an insulator, and up to 20 in a metal. Where both functionals give a crystal no moments and a gap of over 0.15 eV, and r²SCAN shows that the coarser mesh displaces its structure, that is corrected in the same way."}, "values": {"volume_Å3_per_atom": 29.38, "density_g_per_cm3": 2.6, "formation_energy_eV_per_atom": -1.088, "band_gap_eV": 3.4, "least_direct_gap_eV": 3.4, "magnetic_order": "none"}, "structure": {"cell": {"a": 10.716, "b": 11.374, "c": 7.713}, "sites": [["K", "4a", 0, 0.1979, 0], ["K", "8b", 0.2205, 0.4654, 0.0071], ["Sb", "4a", 0, 0.2567, 0.5014], ["S", "4a", 0, 0.0732, 0.3624], ["S", "4a", 0, 0.4074, 0.2937], ["S", "8b", 0.1782, 0.2734, 0.675]], "relaxed_in": "r²SCANh", "starting_structure": "a measured one from the Crystallography Open Database", "before_relaxation": {"space_group": "Cmc2_1", "cell": {"a": 10.712, "b": 11.289, "c": 7.705}, "sites": [["K", "4a", 0, 0.2007, 0], ["K", "8b", 0.2232, 0.4699, 0.0078], ["Sb", "4a", 0, 0.2547, 0.4996], ["S", "4a", 0, 0.071, 0.3553], ["S", "4a", 0, 0.4091, 0.2957], ["S", "8b", 0.1778, 0.2692, 0.6748]]}}, "measured": ["Measured at an unlisted temperature: a = 10.712 Å, b = 11.289 Å and c = 7.705 Å (Bensch and Dürichen, Zeitschrift für Kristallographie - New Crystal Structures 212, 95, 1997; COD 8103946). The relaxed volume is 0.9% larger. In the measured cell, the relaxed fractional coordinates put every atom within 0.06 Å of its measured place."], "notes_on_the_results": {"notes": ["Relaxed K₃SbS₄: space group Cmc2_1, 16 atoms in the primitive cell, 29.38 Å³ per atom, 2.60 g/cm³", "Neighbours: K1 has 7 S (5 at 3.13 to 3.29 and 2 at 3.72 Å). K2 has 6 S at 3.20 to 3.40 Å. Sb has 4 S (2 at 2.34 and 2 at 2.35 Å) [SbS₄ tetrahedron]. S1 has 1 Sb at 2.35 Å and 4 K (1 at 3.13, 2 at 3.23 and 1 at 3.26 Å). S2 has 1 Sb at 2.35 Å and 5 K (2 at 3.22, 1 at 3.29 and 2 at 3.30 Å). S3 has 1 Sb at 2.34 Å and 5 K at 3.20 to 3.72 Å. The shortest K–K distance is 3.85 Å and K–Sb 3.90 Å.", "Formation energy: −1.088 eV per atom, from bcc K (space group Im-3m), rhombohedral Sb (space group R-3m) and orthorhombic S₈ (space group Fddd).", "Magnetism: no moments.", "r²SCAN had relaxed the crystal to 29.45 Å³ per atom.", "Band gap (r²SCANh): 3.40 eV, direct, at Γ. On this structure r²SCAN's gap is 2.75 eV, and direct."]}, "run_times": {"this_calculation": ["r²SCAN single point, 4 runs (16 atoms): from 7 s (3×3×3 k-mesh) to 18 s (96 k-points) on 4 vCPUs (AMD EPYC), summing to 58 s.", "r²SCAN relaxation (16 atoms, 3×3×3 k-mesh, 5 steps): 15 s on 16 vCPUs (AMD EPYC).", "r²SCANh relaxation (16 atoms, 3×3×3 k-mesh, 4 steps): 69 s on 16 vCPUs (Intel Xeon).", "r²SCAN single point with band energies (16 atoms, 3×3×3 k-mesh, bands at 49 k-points): 15 s on 16 vCPUs (AMD EPYC).", "r²SCAN single point with band energies (16 atoms, 3×3×3 k-mesh, bands at 4 k-points): 10 s on 4 vCPUs (AMD EPYC).", "r²SCANh single point with band energies (16 atoms, 3×3×3 k-mesh, bands at 1 k-point): 22 s on 16 vCPUs (AMD EPYC).", "Together these used 37 vCPU-minutes."]}}